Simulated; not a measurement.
{"formula": "FrLiPbS2", "space_group": "C2/m", "property": "relaxed structure and formation energy", "method": {"name": "r²SCAN+rVV10", "program": "dft", "known_error": "On compounds with a large volume per atom in our tests, it missed measured formation enthalpies by 0.06 eV per atom and volumes by 1.7% on average."}, "notes": ["The values with spin–orbit coupling rest on a further run, with no atom moved. All the others leave it out. In our tests on four compounds of Pb, formation energies lay 0.12 eV per atom below measured enthalpies on average without the coupling, and 0.03 below with it.", "The hull is built from a list of measured and predicted phases of these elements, in the same method. Most of those were relaxed by a learned potential and then loosely by DFT, which in a few left the potential's cell as it was.", "A label such as S1 counts that element's sites, in the structure's order.", "Our list of phases has no other structure of this formula, so none was compared.", "Nearly all the compounds of Fr from which the hull is built are copies of like elements' compounds, so a missing competing phase is likelier than usual.", "Francium has no stable isotope, so this crystal is radioactive.", "The gap in r²SCAN+rVV10 is typically 20 to 30% too narrow, by our tests.", "With spin–orbit coupling a gap in r²SCAN+rVV10 is usually too narrow, so it needn't be nearer the real one than the gap without."], "structure": {"cell": {"a": 15.049, "b": 4.292, "c": 9.655, "beta": 91.63}, "sites": [["Fr", "4i", 0.1572, 0, 0.1754], ["Li", "4i", 0.1965, 0, 0.5622], ["Pb", "4i", 0.4418, 0, 0.2934], ["S", "4i", 0.1554, 0, 0.808], ["S", "4i", 0.3592, 0, 0.5274]], "relaxed_in": "r²SCAN+rVV10", "before_relaxation": {"source": "a guess, made by putting other elements into another crystal's structure, with its cell estimated from like compounds, by learned potentials and a fit to DFT's volumes", "space_group": "C2/m", "cell": {"a": 15.537, "b": 4.359, "c": 9.666, "beta": 91.45}, "sites": [["Fr", "4i", 0.1573, 0, 0.1806], ["Li", "4i", 0.198, 0, 0.5635], ["Pb", "4i", 0.4348, 0, 0.2887], ["S", "4i", 0.159, 0, 0.8123], ["S", "4i", 0.3568, 0, 0.5262]]}}, "values": {"formation_energy_eV_per_atom": -1.095, "energy_above_hull_meV_per_atom": 7, "band_gap_eV": 2.05, "gap_is_direct": false, "least_direct_gap_eV": 2.16, "density_g_per_cm3": 5.34, "volume_Å3_per_atom": 31.17, "magnetic_order": "none", "formation_energy_with_spin_orbit_eV_per_atom": -1.064, "band_gap_with_spin_orbit_eV": 1.92, "least_direct_gap_with_spin_orbit_eV": 1.97, "dimensions_of_bonding": 3, "is_polar": false, "nearest_neighbours_Å": {"Li–S": 2.45, "Pb–S": 2.61, "Fr–S": 3.54}, "neighbours": {"Fr": "5 S (2 at 3.54, 1 at 3.55 and 2 at 3.60 Å) [1 more S at 4.49 Å]", "Li": "4 S (2 at 2.45, 1 at 2.47 and 1 at 2.48 Å) [LiS₄ tetrahedron, angles 104 to 122°]", "Pb": "3 S (1 at 2.61 and 2 at 2.76 Å) [PbS₃ trigonal pyramid]", "S1": "1 Li at 2.47 Å, 2 Pb at 2.76 Å and 3 Fr (2 at 3.54 and 1 at 3.55 Å)", "S2": "3 Li (2 at 2.45 and 1 at 2.48 Å), 1 Pb at 2.61 Å and 2 Fr at 3.60 Å"}, "shortest_distances_of_other_pairs_Å": {"Li–Li": 2.96, "Li–Pb": 3.32, "Fr–Li": 3.76}, "lowest_mixture_of_other_formulas": [{"formula": "Fr2PbS2", "space_group": "P2_1/c", "share_of_atoms": 0.5, "formation_energy_eV_per_atom": -1.029, "structure_is_by_analogy": true}, {"formula": "Li2S", "space_group": "Fm-3m", "share_of_atoms": 0.3, "formation_energy_eV_per_atom": -1.511, "structure_is_from": "the Materials Project"}, {"formula": "PbS", "space_group": "Fm-3m", "share_of_atoms": 0.2, "formation_energy_eV_per_atom": -0.671, "structure_is_from": "the Materials Project"}], "energy_above_that_mixture_meV_per_atom": 7}, "notes_on_the_results": {"notes": ["DFT reaches this structure both by itself and after a learned potential has taken the relaxation's first steps. No distortion of lower symmetry was looked for, except any that an order of spins or orbitals brings, so the crystal may be unstable against one.", "Through its 4 S, Li shares edges with 2 Li and 2 Pb, and corners with 2 Li (Li–S–Li 122°) and 1 Pb. Through its 3 S, Pb shares edges with 2 Li, and corners with 1 Li and 2 Pb (Pb–S–Pb 102°). That count leaves out Fr.", "The strongest bonds, judged by their lengths, form a three-dimensional network only if contacts that aren't among the listed neighbours are counted too, of which the shortest is Fr–Pb at 4.08 Å.", "The formation energy is relative to bcc Fr (a calculated form, as the solid has never been made), bcc Li, fcc Pb and orthorhombic S₈.", "The relaxed crystal is itself among the listed phases, one built by analogy with a form of CsLiPbS₂.", "No moments survive from a start with parallel spins.", "The band gap is indirect, from a point near k = (0.97, 0.15, 0.48) to the zone-boundary point k = (0, 0, 0.5). The least direct gap lies at the zone-boundary point k = (1, 0, 0). Here k is in the reciprocal axes of the conventional cell."]}, "run_times": {"relaxation_and_ground_state": ["The learned potential PET-MAD, first guess at the structure, which DFT may not use (10 atoms): 16 s on 4 vCPUs (AMD EPYC).", "r²SCAN+rVV10 single point, 4 runs (10 atoms): from 37 s (24 k-points) to 2.3 min (36 k-points, spin-polarised) on 4 vCPUs (Intel Xeon), summing to 5.9 min.", "r²SCAN+rVV10 relaxation (10 atoms, 36 k-points, 8 steps): 63 s on 16 vCPUs (Intel Xeon).", "r²SCAN+rVV10 relaxation (10 atoms, 24 k-points, 4 steps): 1.8 min on 4 vCPUs (Intel Xeon).", "r²SCAN+rVV10 single point with band energies, 2 runs (10 atoms, 36 k-points): 19 s (bands at 37 k-points) and 25 s (bands at 86 k-points) on 16 vCPUs (Intel Xeon).", "r²SCAN+rVV10 single point with band energies (10 atoms, 36 k-points, bands at 15 k-points): 45 s on 4 vCPUs (Intel Xeon).", "r²SCAN+rVV10+SOC single point with band energies, 2 runs (10 atoms, 24 k-points): 59 s (bands at 11 k-points) and 6.9 min (with a search for the band edges over many further k-points) on 16 vCPUs (Intel Xeon).", "Together these used 3.2 vCPU-hours."]}}